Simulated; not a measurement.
{"formula": "FeAsO4", "space_group": "P3_121", "property": "refractive index and optical absorption", "method": {"name": "r²SCAN+U by independent particles, moved to HSE06's gap, without excitons, local fields, phonons or spin–orbit coupling", "program": "dft", "known_error": "We have no test on magnets, and in our tests on 54 other crystals with direct gaps over 1.2 eV, it missed the refractive index measured below the gap by 3% on average."}, "notes": ["In a magnet one shift for all transitions is crude, and those within an ion's own shell, which colour many such crystals, are missing.", "The onsets share the error of HSE06's gap. In our tests on 44 magnetic insulators of 3d metals, HSE06 missed the measured gap, mostly an edge of absorption, by 0.7 eV on average, and was usually too wide.", "The remaining notes are on the crystal's structure and ground state.", "In our tests on oxides, the gap in r²SCAN with a U missed measured ones by 0.5 eV on average, and was about as often too wide as too narrow.", "r²SCAN+U can choose the wrong magnetic order, or give one to a crystal that really has none."], "caution": "The crystal's structure or ground state is in some doubt; see the notes after the results.", "values": {"refractive_index_at_long_wavelengths": 1.76, "electronic_permittivity": 3.11, "refractive_index_at_589_nm": 1.8, "refractive_index_at_589_nm_by_polarisation": {"across c": 1.79, "along c": 1.83}, "birefringence_at_long_wavelengths": 0.034, "birefringence_at_589_nm": 0.039, "abbe_number": 26, "onset_of_direct_absorption_at_1_per_μm_eV": 4.49, "onset_above_band_gap_eV": 0.04, "onset_of_direct_absorption_at_10_per_μm_eV": 4.74, "direct_absorption_at_589_nm_per_μm": 0, "efficiency_of_an_ideal_solar_cell_0.5_μm_thick_by_direct_absorption_percent": 0.0}, "structure": {"cell": {"a": 5.134, "c": 11.617}, "sites": [["Fe", "3a", 0.4507, 0, "1/3"], ["As", "3b", 0.4467, 0, "5/6"], ["O", "6c", 0.0874, 0.6801, 0.2803], ["O", "6c", 0.1102, 0.7113, 0.7939]], "relaxed_in": "r²SCAN+U (U = 2.5 eV on Fe)", "starting_structure": "a guess, made by putting other elements into another crystal's structure, and relaxing or resizing it with learned potentials"}, "ground_state": {"method": "r²SCAN+U", "program": "dft", "energy_above_hull_meV_per_atom": 27, "magnetic_order": "antiferromagnetic"}, "notes_on_the_results": {"notes": ["Every transition is moved up by 1.19 eV, which makes the least direct gap 4.45 eV, as in HSE06. That is also its band gap.", "The transition across r²SCAN+U's least direct gap is forbidden or nearly so: its Kane energy 2|p|²/m is under 0.01 eV. The first transition at that point whose mean Kane energy is 1 eV or more lies 1.86 eV higher.", "The polarisations' onsets lie close together: their spread, from where one reaches 1 per μm to where all do, is 0.04 eV.", "Up to 11 eV, the mean ε₂, smoothed by 0.1 eV, has peaks of 2.7 at 5.3 eV, 2.7 at 5.9 eV, 1.7 at 8.5 eV and 2.1 at 9.9 eV.", "The remaining notes are on the crystal's structure and ground state.", "The crystal lies 27 meV per atom above another structure of this formula, one from our own calculations in space group Pbcn.", "Another structure of this formula, a measured one (COD 1544550) in space group P2_1/c, lies 24 meV per atom below the crystal."]}, "run_times": {"this_property": ["HSE06 single point with band energies (36 atoms, 16 k-points, bands at 4 k-points, spin-polarised): 93 s on 32 vCPUs (AMD EPYC).", "r²SCAN+U single point with independent-particle optics (36 atoms, 128 k-points, 307 bands, k·p interpolation between the k-points, spin-polarised): 2.6 min on 16 vCPUs (AMD EPYC).", "r²SCAN+U single point with independent-particle optics (36 atoms, 128 k-points, 1 k-point for the optics, 88 empty bands, spin-polarised): 64 s on 16 vCPUs (AMD EPYC).", "Together these used 1.8 vCPU-hours."]}}